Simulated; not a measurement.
{"formula": "TlCuBr5", "space_group": "C2/c", "property": "magnetic ground state among collinear orders", "method": {"name": "r²SCAN+rVV10", "program": "dft", "known_error": "On insulators without a U in our tests, it told rightly whether a magnet has a net moment or is an antiferromagnet in 124 of 135, missed measured ordered moments by 0.4 μB on average, and gave an order to 9 of 22 that really have none. Its competing phases and elements may have used any of our builds. Put on one zero, their energies agreed within 0.13 meV per atom in nine of ten, but about one magnetic run in fifty ended in another state."}, "notes": ["The moments are spins alone, and a site's is that within a sphere whose radius is about 0.4 of its atom's shortest bond.", "A label such as Br2 counts that element's sites, in the structure's order.", "The values with spin–orbit coupling rest on a further run, with no atom moved and the spins started along c. All the others leave it out.", "r²SCAN binds monovalent Cu in halides too weakly against divalent Cu and the metal, by 0.3 to 0.5 eV for each Cu atom in our tests against measurement. So it makes the real CuCl, CuBr and CuI unstable, and halides with less Cu too stable."], "caution": "Some of these results are doubtful; see the notes after them.", "values": {"magnetic_order": "antiferromagnetic", "kind_of_order_is_decided_in_this_method": true, "net_moment_μB_per_formula_unit": 0.0, "site_moments_μB": {"Cu": [0.28, -0.28], "Br2": [0.03, -0.03]}, "with_spin_orbit": {"sizes_of_spin_moments_μB": {"Cu": 0.28}}, "without_it_on_the_same_k_points": {"sizes_of_spin_moments_μB": {"Cu": 0.28}}, "list_of_orders": [{"order": "spins opposed in all of the Cu–Cu pairs at 5.03 Å, all at 7.20 Å and none at 7.24 Å", "energy_meV_per_magnetic_atom": -6.4}, {"order": "the ground state's order (spins opposed in all of the Cu–Cu pairs at 5.03 Å, none at 7.20 Å and all at 7.24 Å)", "energy_meV_per_magnetic_atom": -6.2}, {"order": "no moments", "energy_meV_per_magnetic_atom": 0}]}, "structure": {"cell": {"a": 11.687, "b": 8.402, "c": 10.056, "beta": 114.84}, "sites": [["Tl", "4e", 0, 0.3615, 0.25], ["Cu", "4a", 0, 0, 0], ["Br", "4e", 0, 0.0269, 0.25], ["Br", "8f", 0.0219, 0.2737, 0.9877], ["Br", "8f", 0.2208, 0.4821, 0.3669]], "relaxed_in": "r²SCAN+rVV10", "starting_structure": "a calculated one from the Alexandria database"}, "ground_state": {"method": "r²SCAN+rVV10", "program": "dft", "energy_above_hull_meV_per_atom": 89}, "notes_on_the_results": {"notes": ["By their coarse meshes of k-points, the list's energies can be several meV off.", "The crystal's relaxation moved far from the starting structure.", "The crystal's strongest bonds, judged by their lengths, formed chains before its relaxation, and now form a three-dimensional network.", "Spins are opposed in all of the Cu–Cu pairs at 5.03 Å and in none at 7.20 Å. The spins form alternating (001) layers, 4.6 Å apart. The pairs that Br bridges at over 140° are Cu–Br–Cu at 5.03 Å (170°), all opposed.", "This is the lowest state found from 11 collinear starts. The list's distances and energies, per Cu, are from rougher runs with fewer k-points, on the structure relaxed from parallel spins. With the full k-points, and relaxed only where that promised a gain, this state lies 13.7 meV per Cu below the state without moments. Relaxing this order promised next to no gain, so its structure is the one to which the parallel start relaxed. The order that is lowest in the list has no final run to set against this one, so the pattern of the opposed spins is in doubt.", "In r²SCAN+rVV10, a gap as narrow as this crystal's is often half the real one, or less."]}}